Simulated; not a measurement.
{"material": "amorphous Ho₀.₈Ta₀.₂O₁.₇ on Si", "family": "amorphous insulators on silicon, germanium and other cubic channels", "design": {"channel": "Si", "host": "Ho", "guest": "Ta", "share": 0.2, "nitrogen": 0}, "what": "one periodic stack of amorphous Ho₀.₈Ta₀.₂O₁.₇ and Si(001), with two interfaces", "formula": "Ho32Ta8O84Si88", "method": "A stack is periodic, with two abrupt interfaces on Si(001), and has no native oxide, interlayer, hydrogen or fixed charge. The insulator has just enough extra anions to take the electrons of the faces' cut bonds. The insulator was melted and quenched between the faces by the learned potential PET-MAD, with every mass set to 25 u, under restraints that keep the channel whole, its back bonds free of anions, the anions apart and the film unpolarised. Then r²SCAN relaxed it for up to about eight steps at one k-point, with the channel's inner planes held, and lined up the two sides by the potentials at their atoms. The insulator's edges are medians over 6 cells of the glass alone, which PET-MAD quenched and r²SCAN relaxed. They are from PBE0 with 1/ε∞ of exact exchange, in one snapshot of PET-MAD's zero-point and 300 K vibrations. The channel's edges are HSE06's at r²SCAN's lattice, with the valence edge raised as spin–orbit coupling raises r²SCAN's. The code is our DFT code, but for the channel's lattice and spin–orbit shift and the glass's ε∞, which are VASP's.", "check_against_measurements": {"summary": "This method failed its check, against internal photoemission from one group on 12 channels and photoemission from seven groups on silicon. Between channels, a change in the insulator's conduction edge over the channel's valence edge was 0.68 eV off (root mean square), where 0.5 was allowed and predicting no change gives 0.70. A change of insulator was 0.69 eV off for electrons, against 0.64, and 0.87 for holes, against 0.92. Without silica, both were about twice as far off as predicting no change. Against internal photoemission, the conduction edges of insulators other than silica lay 0.5 eV too low on silicon, on average, and 0.5 eV too high on germanium. Barriers for holes were 0.7 eV too high on average, and Al₂O₃'s and HfO₂'s on silicon 0.9 to 2.3 eV too high. Nine of the alloy channels weren't compared, SiGe among them. The channel's gap, which the barrier for electrons subtracts, is unchecked, as are the density, the permittivity and the bonds.", "properties": {}}, "known_limit": "Where our DFT code holds a lanthanide's 4f shell in the core, it uses pslibrary's PAW files with an added f projector. That projector was set by agreement with VASP, so a repeat in VASP isn't wholly independent.", "caveats": ["The potential feels no long-range field, and it sets where the ions near the interface end up, and so the interface's dipole. Melting eight pairs again in r²SCAN moved their mean barriers by up to 0.7 eV, and the standard errors leave that out.", "A stack has a gap if r²SCAN gives it over 0.3 eV at its one k-point. The others are averaged in, and the mean is unsound if they are the majority.", "The learned potential treated Ho as Y. DFT has Ho with its 4f shell in the core, so the edges leave out any 4f levels.", "By our own rule, a cell is partly crystallised if its cations' strongest Bragg peak is over half a perfect crystal's. Glassy ones have 0.15 to 0.4 of it, and some lie between.", "The hybrid's gaps of these glasses can miss those of real films by about 2 eV either way. Silica's is 9.9 eV against a measured 8.9 (Afanas'ev and Stesmans, 2000)."], "this_stack": {"electron_barrier_ev": 1.68, "hole_barrier_ev": 3.066, "r2scan_gap_at_one_k_point_ev": 0.706}, "mean_of_all_stacks": {"electron_barrier_ev": 1.633, "hole_barrier_ev": 3.113, "percent_with_a_gap": 90.0}, "partly_crystallised": false, "strongest_bragg_peak_of_the_cations": 0.324, "mean_atom_of_the_channel_faces": {"bonds_to_insulator_anions": 2.125, "bonds_to_insulator_cations": 0.0, "bonds_along_the_face": 0.0, "share_with_under_four_bonds": 0.0}, "largest_force_left_ev_angstrom": 0.347, "quench_ps": 13.8, "structure_from_learned_potential": {"lattice_angstrom": [[10.88, 0.0, 0.0], [0.0, 10.88, 0.0], [0.0, 0.0, 32.062]], "sites_fractional": [["Si", 0.9491, 0.9853, 0.4493], ["Si", 0.2617, 0.2636, 0.4264], ["Si", 0.0191, 0.5201, 0.4248], ["Si", 0.2268, 0.7322, 0.4231], ["Si", 0.5213, 0.0393, 0.4248], ["Si", 0.7481, 0.2413, 0.4222], ["Si", 0.4876, 0.4612, 0.43], ["Si", 0.7624, 0.7669, 0.4252], ["Si", 0.1306, 0.3804, 0.3833], ["Si", 0.3705, 0.1268, 0.3807], ["Si", 0.121, 0.8773, 0.3815], ["Si", 0.3781, 0.6157, 0.3883], ["Si", 0.6276, 0.3748, 0.3805], ["Si", 0.8912, 0.1132, 0.3868], ["Si", 0.6219, 0.8799, 0.3855], ["Si", 0.8779, 0.6315, 0.3821], ["Si", 0.0031, 0.2489, 0.3419], ["Si", 0.2482, 0.9971, 0.3391], ["Si", 0.0027, 0.7527, 0.3387], ["Si", 0.255, 0.5024, 0.3402], ["Si", 0.4998, 0.2508, 0.3385], ["Si", 0.7522, 0.002, 0.3416], ["Si", 0.4982, 0.7486, 0.3431], ["Si", 0.7523, 0.5042, 0.3398], ["Si", 0.125, 0.125, 0.2969], ["Si", 0.375, 0.375, 0.2969], ["Si", 0.125, 0.625, 0.2969], ["Si", 0.375, 0.875, 0.2969], ["Si", 0.625, 0.125, 0.2969], ["Si", 0.875, 0.375, 0.2969], ["Si", 0.625, 0.625, 0.2969], ["Si", 0.875, 0.875, 0.2969], ["Si", 0.0, 0.0, 0.2545], ["Si", 0.25, 0.25, 0.2545], ["Si", 0.0, 0.5, 0.2545], ["Si", 0.25, 0.75, 0.2545], ["Si", 0.5, 0.0, 0.2545], ["Si", 0.75, 0.25, 0.2545], ["Si", 0.5, 0.5, 0.2545], ["Si", 0.75, 0.75, 0.2545], ["Si", 0.125, 0.375, 0.2121], ["Si", 0.375, 0.125, 0.2121], ["Si", 0.125, 0.875, 0.2121], ["Si", 0.375, 0.625, 0.2121], ["Si", 0.625, 0.375, 0.2121], ["Si", 0.875, 0.125, 0.2121], ["Si", 0.625, 0.875, 0.2121], ["Si", 0.875, 0.625, 0.2121], ["Si", 0.0, 0.25, 0.1697], ["Si", 0.25, 0.0, 0.1697], ["Si", 0.0, 0.75, 0.1697], ["Si", 0.25, 0.5, 0.1697], ["Si", 0.5, 0.25, 0.1697], ["Si", 0.75, 0.0, 0.1697], ["Si", 0.5, 0.75, 0.1697], ["Si", 0.75, 0.5, 0.1697], ["Si", 0.125, 0.125, 0.1272], ["Si", 0.375, 0.375, 0.1272], ["Si", 0.125, 0.625, 0.1272], ["Si", 0.375, 0.875, 0.1272], ["Si", 0.625, 0.125, 0.1272], ["Si", 0.875, 0.375, 0.1272], ["Si", 0.625, 0.625, 0.1272], ["Si", 0.875, 0.875, 0.1272], ["Si", 0.9958, 0.0033, 0.084], ["Si", 0.2494, 0.2491, 0.0822], ["Si", 0.002, 0.4987, 0.086], ["Si", 0.2569, 0.7463, 0.0851], ["Si", 0.4996, 0.001, 0.0836], ["Si", 0.7468, 0.2533, 0.0839], ["Si", 0.5008, 0.4967, 0.0826], ["Si", 0.7532, 0.7528, 0.0851], ["Si", 0.1197, 0.3776, 0.0404], ["Si", 0.3773, 0.125, 0.0388], ["Si", 0.1328, 0.8782, 0.0468], ["Si", 0.3778, 0.6229, 0.0388], ["Si", 0.6349, 0.3834, 0.0383], ["Si", 0.8686, 0.1294, 0.0398], ["Si", 0.6349, 0.882, 0.0417], ["Si", 0.8857, 0.6306, 0.045], ["Si", 0.9625, 0.2838, 0.9988], ["Si", 0.2543, 0.9842, 0.9988], ["Si", 0.0332, 0.7361, 0.005], ["Si", 0.2262, 0.5174, 0.9965], ["Si", 0.5221, 0.2382, 0.9975], ["Si", 0.7269, 0.0272, 0.9938], ["Si", 0.5405, 0.728, 0.0037], ["Si", 0.7714, 0.5221, 0.9968], ["Ho", 0.5118, 0.666, 0.6563], ["Ta", 0.7719, 0.6935, 0.8195], ["O", 0.6459, 0.8069, 0.6378], ["O", 0.2972, 0.3198, 0.7456], ["Ho", 0.7795, 0.2555, 0.6976], ["Ho", 0.7808, 0.0096, 0.7622], ["O", 0.6494, 0.6784, 0.7108], ["O", 0.6401, 0.6189, 0.991], ["O", 0.4583, 0.0536, 0.4718], ["O", 0.9985, 0.8698, 0.5577], ["Ho", 0.1505, 0.3216, 0.911], ["O", 0.152, 0.1008, 0.7143], ["O", 0.8572, 0.3848, 0.9835], ["O", 0.5437, 0.385, 0.7768], ["O", 0.436, 0.659, 0.8947], ["O", 0.0254, 0.1355, 0.8775], ["O", 0.4268, 0.0487, 0.7175], ["O", 0.8404, 0.6005, 0.8641], ["O", 0.1832, 0.0451, 0.9599], ["Ta", 0.3696, 0.8065, 0.9233], ["O", 0.0826, 0.6833, 0.6087], ["O", 0.6376, 0.4677, 0.903], ["O", 0.8527, 0.87, 0.4472], ["O", 0.1408, 0.956, 0.6299], ["Ho", 0.9619, 0.5492, 0.71], ["O", 0.1991, 0.5969, 0.5355], ["O", 0.6323, 0.1427, 0.4346], ["Ho", 0.2801, 0.516, 0.7309], ["Ho", 0.4657, 0.1409, 0.903], ["Ho", 0.2106, 0.0128, 0.852], ["Ho", 0.9763, 0.2912, 0.6208], ["O", 0.3686, 0.6014, 0.78], ["O", 0.0898, 0.4788, 0.7594], ["Ho", 0.6572, 0.657, 0.917], ["O", 0.0841, 0.6659, 0.8359], ["Ho", 0.0387, 0.8124, 0.785], ["O", 0.91, 0.1439, 0.6597], ["Ho", 0.9966, 0.0094, 0.939], ["O", 0.239, 0.9848, 0.5428], ["O", 0.6345, 0.6212, 0.7955], ["O", 0.8267, 0.8559, 0.8078], ["O", 0.3136, 0.1039, 0.8043], ["O", 0.8074, 0.0911, 0.8251], ["Ta", 0.7723, 0.7998, 0.6824], ["Ho", 0.7769, 0.5343, 0.4956], ["O", 0.2141, 0.7626, 0.9046], ["O", 0.8667, 0.3431, 0.5524], ["O", 0.8944, 0.6325, 0.7801], ["O", 0.8519, 0.6478, 0.6612], ["Ho", 0.2893, 0.6626, 0.8357], ["O", 0.9603, 0.8846, 0.8869], ["O", 0.3307, 0.8673, 0.9785], ["O", 0.2337, 0.8517, 0.8089], ["O", 0.9071, 0.0941, 0.4806], ["O", 0.2759, 0.1938, 0.8827], ["Ho", 0.5353, 0.9882, 0.6676], ["Ho", 0.0732, 0.7336, 0.507], ["O", 0.9134, 0.176, 0.756], ["Ho", 0.0174, 0.692, 0.9037], ["O", 0.113, 0.635, 0.4418], ["O", 0.8801, 0.8765, 0.6419], ["O", 0.4862, 0.2988, 0.8585], ["Ho", 0.8866, 0.7234, 0.5953], ["Ho", 0.2586, 0.9959, 0.4759], ["O", 0.5955, 0.2734, 0.5541], ["O", 0.7616, 0.3032, 0.4699], ["O", 0.4014, 0.8182, 0.6715], ["Ho", 0.0923, 0.2729, 0.7368], ["O", 0.5975, 0.1881, 0.6739], ["Ho", 0.5557, 0.2583, 0.489], ["O", 0.0045, 0.2326, 0.953], ["Ho", 0.9786, 0.2595, 0.5002], ["Ho", 0.0111, 0.9908, 0.6847], ["O", 0.979, 0.3647, 0.6871], ["Ho", 0.0048, 0.4852, 0.8215], ["Ta", 0.1935, 0.5622, 0.5915], ["O", 0.0217, 0.4659, 0.8945], ["O", 0.8927, 0.8615, 0.7259], ["Ta", 0.6021, 0.5235, 0.7452], ["O", 0.3863, 0.3434, 0.4442], ["O", 0.6773, 0.7825, 0.8652], ["O", 0.1237, 0.6263, 0.9843], ["O", 0.0492, 0.0195, 0.8037], ["O", 0.6796, 0.94, 0.7076], ["O", 0.0952, 0.2875, 0.8112], ["O", 0.1405, 0.8465, 0.722], ["Ho", 0.7679, 0.9572, 0.8746], ["O", 0.6359, 0.1078, 0.8761], ["O", 0.3362, 0.612, 0.6202], ["Ta", 0.0995, 0.9969, 0.5748], ["O", 0.7451, 0.4448, 0.7279], ["O", 0.4794, 0.502, 0.702], ["O", 0.7897, 0.9898, 0.9493], ["O", 0.2728, 0.4569, 0.8611], ["O", 0.9084, 0.6483, 0.5303], ["O", 0.6124, 0.1216, 0.9815], ["Ta", 0.9667, 0.1676, 0.8222], ["Ho", 0.4842, 0.2334, 0.7271], ["O", 0.1335, 0.4061, 0.6015], ["O", 0.6935, 0.5345, 0.565], ["O", 0.0674, 0.9259, 0.4735], ["O", 0.5621, 0.4598, 0.4745], ["O", 0.0367, 0.1566, 0.5661], ["O", 0.3905, 0.9455, 0.8915], ["O", 0.7729, 0.3542, 0.6326], ["O", 0.8226, 0.579, 0.9494], ["O", 0.855, 0.3261, 0.8404], ["O", 0.1493, 0.6004, 0.6879], ["Ho", 0.2099, 0.7708, 0.6623], ["O", 0.1863, 0.1999, 0.4657], ["Ho", 0.6603, 0.2514, 0.824], ["Ho", 0.2725, 0.9833, 0.7507], ["Ho", 0.4358, 0.4446, 0.9045], ["O", 0.2728, 0.7958, 0.4663], ["O", 0.9633, 0.453, 0.4666], ["O", 0.5296, 0.7819, 0.955], ["Ta", 0.7168, 0.3725, 0.5786], ["Ho", 0.319, 0.3025, 0.8176], ["O", 0.6533, 0.1689, 0.7608], ["Ho", 0.8343, 0.4102, 0.908], ["O", 0.7062, 0.6801, 0.4607], ["O", 0.99, 0.8098, 0.9638], ["O", 0.4689, 0.2862, 0.9527], ["O", 0.2673, 0.4512, 0.9531]]}, "structure_after_r2scan": {"lattice_angstrom": [[10.88, 0.0, 0.0], [0.0, 10.88, 0.0], [0.0, 0.0, 32.062]], "sites_fractional": [["Si", 0.9372, 0.997, 0.4503], ["Si", 0.2564, 0.2644, 0.4253], ["Si", 0.0162, 0.5233, 0.424], ["Si", 0.2202, 0.7386, 0.4215], ["Si", 0.5163, 0.0443, 0.4238], ["Si", 0.7419, 0.2486, 0.4211], ["Si", 0.4804, 0.4629, 0.4289], ["Si", 0.7652, 0.7691, 0.425], ["Si", 0.1278, 0.3831, 0.3827], ["Si", 0.365, 0.1271, 0.3798], ["Si", 0.1146, 0.8818, 0.3806], ["Si", 0.3738, 0.62, 0.3887], ["Si", 0.6217, 0.3791, 0.3792], ["Si", 0.8866, 0.1173, 0.3881], ["Si", 0.6216, 0.8832, 0.3864], ["Si", 0.8762, 0.6337, 0.381], ["Si", 0.0023, 0.2479, 0.342], ["Si", 0.2465, 0.9939, 0.3384], ["Si", 0.0036, 0.7523, 0.3378], ["Si", 0.2549, 0.5035, 0.3399], ["Si", 0.4981, 0.25, 0.3381], ["Si", 0.7519, 0.0031, 0.3418], ["Si", 0.4989, 0.7494, 0.3432], ["Si", 0.7517, 0.5047, 0.3392], ["Si", 0.125, 0.125, 0.2969], ["Si", 0.375, 0.375, 0.2969], ["Si", 0.125, 0.625, 0.2969], ["Si", 0.375, 0.875, 0.2969], ["Si", 0.625, 0.125, 0.2969], ["Si", 0.875, 0.375, 0.2969], ["Si", 0.625, 0.625, 0.2969], ["Si", 0.875, 0.875, 0.2969], ["Si", 0.0, 0.0, 0.2545], ["Si", 0.25, 0.25, 0.2545], ["Si", 0.0, 0.5, 0.2545], ["Si", 0.25, 0.75, 0.2545], ["Si", 0.5, 0.0, 0.2545], ["Si", 0.75, 0.25, 0.2545], ["Si", 0.5, 0.5, 0.2545], ["Si", 0.75, 0.75, 0.2545], ["Si", 0.125, 0.375, 0.2121], ["Si", 0.375, 0.125, 0.2121], ["Si", 0.125, 0.875, 0.2121], ["Si", 0.375, 0.625, 0.2121], ["Si", 0.625, 0.375, 0.2121], ["Si", 0.875, 0.125, 0.2121], ["Si", 0.625, 0.875, 0.2121], ["Si", 0.875, 0.625, 0.2121], ["Si", 0.0, 0.25, 0.1697], ["Si", 0.25, 0.0, 0.1697], ["Si", 0.0, 0.75, 0.1697], ["Si", 0.25, 0.5, 0.1697], ["Si", 0.5, 0.25, 0.1697], ["Si", 0.75, 0.0, 0.1697], ["Si", 0.5, 0.75, 0.1697], ["Si", 0.75, 0.5, 0.1697], ["Si", 0.125, 0.125, 0.1272], ["Si", 0.375, 0.375, 0.1272], ["Si", 0.125, 0.625, 0.1272], ["Si", 0.375, 0.875, 0.1272], ["Si", 0.625, 0.125, 0.1272], ["Si", 0.875, 0.375, 0.1272], ["Si", 0.625, 0.625, 0.1272], ["Si", 0.875, 0.875, 0.1272], ["Si", 0.994, 0.0042, 0.0843], ["Si", 0.2465, 0.2496, 0.0822], ["Si", 0.9995, 0.4993, 0.0858], ["Si", 0.2554, 0.7471, 0.0855], ["Si", 0.4967, 0.0023, 0.0836], ["Si", 0.7441, 0.2544, 0.0835], ["Si", 0.4988, 0.4978, 0.0826], ["Si", 0.7509, 0.7541, 0.0852], ["Si", 0.1137, 0.3745, 0.0399], ["Si", 0.3717, 0.1243, 0.0386], ["Si", 0.1274, 0.8763, 0.0479], ["Si", 0.3732, 0.6229, 0.0387], ["Si", 0.6295, 0.384, 0.0377], ["Si", 0.8648, 0.127, 0.0394], ["Si", 0.6298, 0.8814, 0.0416], ["Si", 0.8803, 0.6304, 0.0451], ["Si", 0.9527, 0.283, 0.9977], ["Si", 0.2434, 0.985, 0.0], ["Si", 0.0282, 0.735, 0.0058], ["Si", 0.2199, 0.5165, 0.9977], ["Si", 0.5151, 0.2372, 0.9976], ["Si", 0.7199, 0.0263, 0.9941], ["Si", 0.5348, 0.728, 0.003], ["Si", 0.7653, 0.5237, 0.9967], ["Ho", 0.5009, 0.6633, 0.6567], ["Ta", 0.7597, 0.6879, 0.8186], ["O", 0.6309, 0.8072, 0.6392], ["O", 0.29, 0.3088, 0.7487], ["Ho", 0.7863, 0.2523, 0.6915], ["Ho", 0.7645, 0.0066, 0.763], ["O", 0.6524, 0.6669, 0.7072], ["O", 0.6332, 0.6185, 0.9895], ["O", 0.4527, 0.0618, 0.4708], ["O", 0.9963, 0.8732, 0.5573], ["Ho", 0.1437, 0.3266, 0.9144], ["O", 0.1419, 0.0975, 0.7152], ["O", 0.8483, 0.387, 0.9833], ["O", 0.5665, 0.3741, 0.773], ["O", 0.4207, 0.6517, 0.8966], ["O", 0.0215, 0.1188, 0.8811], ["O", 0.4076, 0.0413, 0.7165], ["O", 0.8248, 0.5904, 0.8627], ["O", 0.165, 0.0465, 0.9628], ["Ta", 0.3559, 0.8028, 0.9245], ["O", 0.0792, 0.6874, 0.6123], ["O", 0.6267, 0.4616, 0.9042], ["O", 0.8616, 0.8637, 0.4501], ["O", 0.132, 0.9541, 0.6321], ["Ho", 0.9589, 0.5422, 0.7088], ["O", 0.1858, 0.6332, 0.5344], ["O", 0.6287, 0.1469, 0.4336], ["Ho", 0.2729, 0.5026, 0.7336], ["Ho", 0.4499, 0.1373, 0.9032], ["Ho", 0.2032, 0.0051, 0.8531], ["Ho", 0.98, 0.2964, 0.6164], ["O", 0.3366, 0.5684, 0.7889], ["O", 0.0751, 0.4676, 0.7595], ["Ho", 0.6445, 0.6511, 0.9167], ["O", 0.0669, 0.6603, 0.8377], ["Ho", 0.0254, 0.8096, 0.7859], ["O", 0.9133, 0.144, 0.6522], ["Ho", 0.9821, 0.001, 0.9404], ["O", 0.2375, 0.9827, 0.5455], ["O", 0.6279, 0.6154, 0.7908], ["O", 0.8157, 0.851, 0.8075], ["O", 0.299, 0.0992, 0.806], ["O", 0.801, 0.0858, 0.8267], ["Ta", 0.7654, 0.7968, 0.6817], ["Ho", 0.7742, 0.5347, 0.4943], ["O", 0.1986, 0.7599, 0.9059], ["O", 0.8695, 0.3385, 0.55], ["O", 0.8866, 0.6289, 0.7801], ["O", 0.8545, 0.6508, 0.6596], ["Ho", 0.2673, 0.6544, 0.8409], ["O", 0.9391, 0.8758, 0.888], ["O", 0.319, 0.8694, 0.9783], ["O", 0.218, 0.8442, 0.8105], ["O", 0.8848, 0.1015, 0.4819], ["O", 0.2608, 0.1911, 0.8838], ["Ho", 0.5259, 0.9784, 0.6705], ["Ho", 0.0533, 0.7518, 0.5019], ["O", 0.8909, 0.1602, 0.7446], ["Ho", 0.0003, 0.6874, 0.9053], ["O", 0.1067, 0.6408, 0.4406], ["O", 0.8664, 0.8812, 0.641], ["O", 0.4707, 0.2936, 0.8582], ["Ho", 0.8902, 0.7304, 0.5951], ["Ho", 0.2556, 0.0026, 0.4789], ["O", 0.5947, 0.2638, 0.5516], ["O", 0.7535, 0.3133, 0.4684], ["O", 0.3918, 0.808, 0.6761], ["Ho", 0.0788, 0.265, 0.7384], ["O", 0.6018, 0.1747, 0.6817], ["Ho", 0.55, 0.2607, 0.487], ["O", 0.9867, 0.2338, 0.9508], ["Ho", 0.9784, 0.2596, 0.4981], ["Ho", 0.9976, 0.9954, 0.6861], ["O", 0.9862, 0.3605, 0.6837], ["Ho", 0.9888, 0.4814, 0.8221], ["Ta", 0.1891, 0.5772, 0.5881], ["O", 0.0099, 0.4639, 0.8952], ["O", 0.8814, 0.8618, 0.7247], ["Ta", 0.6124, 0.5137, 0.7409], ["O", 0.3807, 0.3441, 0.4431], ["O", 0.6629, 0.7744, 0.8638], ["O", 0.1178, 0.625, 0.9847], ["O", 0.0372, 0.0186, 0.8039], ["O", 0.6618, 0.9234, 0.7113], ["O", 0.0791, 0.28, 0.8115], ["O", 0.1255, 0.8463, 0.7239], ["Ho", 0.7511, 0.949, 0.8748], ["O", 0.6212, 0.1001, 0.8775], ["O", 0.3333, 0.6172, 0.6173], ["Ta", 0.0974, 0.9978, 0.5767], ["O", 0.7575, 0.441, 0.7212], ["O", 0.4721, 0.5057, 0.7041], ["O", 0.7777, 0.9859, 0.9489], ["O", 0.2543, 0.4476, 0.8661], ["O", 0.8998, 0.6557, 0.5294], ["O", 0.6095, 0.1245, 0.9818], ["Ta", 0.9595, 0.1592, 0.8296], ["Ho", 0.4806, 0.2149, 0.7337], ["O", 0.1283, 0.4189, 0.5934], ["O", 0.6877, 0.5214, 0.5597], ["O", 0.0622, 0.9519, 0.4745], ["O", 0.5529, 0.4618, 0.4736], ["O", 0.042, 0.1583, 0.5652], ["O", 0.3754, 0.9414, 0.8918], ["O", 0.7738, 0.3507, 0.6291], ["O", 0.8141, 0.5797, 0.9481], ["O", 0.849, 0.3153, 0.8437], ["O", 0.1482, 0.5977, 0.6908], ["Ho", 0.1997, 0.7701, 0.6663], ["O", 0.1816, 0.2047, 0.4657], ["Ho", 0.6487, 0.2413, 0.8277], ["Ho", 0.2574, 0.9812, 0.7523], ["Ho", 0.4264, 0.4384, 0.9057], ["O", 0.2608, 0.8081, 0.4645], ["O", 0.9612, 0.4554, 0.4659], ["O", 0.5202, 0.781, 0.9543], ["Ta", 0.7166, 0.363, 0.5748], ["Ho", 0.2982, 0.2986, 0.8206], ["O", 0.6147, 0.1325, 0.774], ["Ho", 0.8252, 0.4071, 0.9096], ["O", 0.7055, 0.6792, 0.459], ["O", 0.9825, 0.8071, 0.9645], ["O", 0.4587, 0.2808, 0.9523], ["O", 0.2622, 0.4502, 0.9543]]}, "definitions": "The barrier for holes is the channel's valence edge less the insulator's, and that for electrons is the insulator's conduction edge less the channel's. By our own rule, the glass's valence edge passes over one filled level for every 20 anions, which in oxides usually puts it 0.2 to 0.7 eV under the highest, and with nitrogen can put it further. Its conduction edge passes over up to as many empty levels that are spread over fewer than ten atoms.", "run_times": ["r²SCAN and HSE06 on the channel's crystal in our DFT code (8 atoms): 26 s on 16 vCPUs (Intel Xeon).", "melt, quench and vibrations of the glass with PET-MAD, 6 runs (97 atoms): 1,754 to 2,064 s each on 4 vCPUs (AMD EPYC).", "r²SCAN relaxation of the glass in our DFT code, 6 runs (97 atoms): 87 to 272 s each on 16 vCPUs (AMD EPYC).", "levels of the glass in our DFT code, once with HSE06 and twice with dielectric-dependent PBE0, 6 runs (97 atoms): 202 to 281 s each on 16 vCPUs (AMD EPYC).", "melt and quench of the insulator on the channel with PET-MAD, 10 runs (212 atoms): 941 to 1,271 s each on 16 vCPUs (AMD EPYC).", "r²SCAN relaxation of the stack in our DFT code, 10 runs (212 atoms): 132 to 377 s each on 16 vCPUs (AMD EPYC, Intel Xeon)."]}